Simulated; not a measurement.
{"formula": "Tl2WO4", "space_group": "P-3m1", "property": "Seebeck coefficient against doping and temperature", "of": {"carriers": "electrons"}, "method": {"name": "Boltzmann equation at a constant relaxation time, on HSE06's bands with spin–orbit coupling, as our own script fitted them to its levels and r²SCAN's", "program": "The DFT code and BoltzTraP2 26.3.1", "known_error": "In our only tests with gaps over 1 eV in r²SCAN, on three oxides and TiCoSb, whose gaps reach 2.2 eV, it fell short of all 14 measured coefficients, typically by a third. Our checks add no k-points between the lines that a note describes, so a value can occasionally be off by several times what they show, above all where many bands cross near an edge, as in a supercell."}, "notes": ["Each mass is that of one parabolic band with as many electrons and the same conductivity or Seebeck coefficient.", "The values without an axis are for grains of all orientations side by side.", "While one sign of carrier conducts, the coefficient depends on how the relaxation time changes with energy, and not on its length. The second set of values has scattering in proportion to the density of states, which in doped crystals missed measurements by more, nearly always falling short, and sometimes had the wrong sign.", "The highest power factor is sought among the dopings of 10¹⁷ to 10²¹ per cm³ that give the coefficient the carriers' own sign, and leave the Fermi level within 0.5 eV of the gap.", "Doping only moves the Fermi level in the static crystal's bands, which is crude at 10²¹ per cm³. Phonon drag and polarons are left out, and whether the crystal can be so doped or so heated isn't calculated.", "The remaining notes are on the crystal's structure and ground state.", "A real form can lie above another if it is made at high pressure or temperature. DFT can also misrank two forms, as r²SCAN puts rutile above anatase, and hcp Co above bcc.", "In a wide-gap oxide of Ti, V, Nb, Ta, Mo or W, the gap in r²SCAN is typically 0 to 15% below the measured edge of absorption, by our tests.", "With spin–orbit coupling a gap in r²SCAN is usually too narrow, so it needn't be nearer the real one than the gap without."], "caution": "The crystal's structure or ground state is in some doubt; see the notes after the results.", "values": {"net_doping_per_cm3": [1e+18, 1e+19, 1e+20, 1e+21], "seebeck_coefficient_microvolt_per_K": {"300 K": [-650, -452, -257, -75], "600 K": [-713, -514, -316, -121], "900 K": [-746, -548, -350, -153]}, "seebeck_coefficient_with_scattering_by_density_of_states_microvolt_per_K": {"300 K": [-607, -410, -218, -55], "600 K": [-687, -489, -292, -107], "900 K": [-731, -533, -335, -145]}, "seebeck_coefficient_by_axis_microvolt_per_K": {"a": {"300 K": [-648, -449, -254, -74], "600 K": [-713, -515, -317, -124], "900 K": [-751, -552, -354, -160]}, "c": {"300 K": [-659, -461, -265, -79], "600 K": [-711, -513, -314, -111], "900 K": [-733, -534, -335, -130]}}, "conductivity_over_relaxation_time_1e18_per_ohm_m_s": {"300 K": [0.024, 0.24, 2.4, 19], "600 K": [0.018, 0.18, 1.8, 15], "900 K": [0.015, 0.15, 1.5, 13]}, "conductivity_over_relaxation_time_by_axis_1e18_per_ohm_m_s": {"a": {"300 K": [0.027, 0.27, 2.7, 21], "600 K": [0.021, 0.21, 2.0, 17], "900 K": [0.017, 0.17, 1.7, 15]}, "c": {"300 K": [0.017, 0.17, 1.7, 15], "600 K": [0.014, 0.14, 1.4, 11], "900 K": [0.011, 0.11, 1.1, 8.9]}}, "fermi_level_above_the_conduction_band_bottom_eV": {"300 K": [-0.14, -0.08, -0.01, 0.08], "600 K": [-0.33, -0.21, -0.09, 0.06], "900 K": [-0.53, -0.36, -0.17, 0.03]}, "conductivity_mass_in_electron_masses": {"300 K": [1.2, 1.2, 1.2, 1.5], "600 K": [1.5, 1.5, 1.6, 1.9], "900 K": [1.9, 1.9, 1.9, 2.2]}, "seebeck_mass_in_electron_masses": {"300 K": [3.4, 3.4, 3.3, 2.6], "600 K": [2.7, 2.7, 2.7, 2.3], "900 K": [2.4, 2.4, 2.3, 2.1]}, "highest_power_factor_over_relaxation_time_1e10_W_per_m_K2_s": {"300 K": 19, "600 K": 27, "900 K": 31}, "doping_at_that_power_factor_per_cm3": {"300 K": 3e+20, "600 K": 5e+20, "900 K": 7e+20}, "seebeck_coefficient_at_that_power_factor_microvolt_per_K": {"300 K": -169, "600 K": -185, "900 K": -188}, "gap_of_these_bands_eV": 4.0}, "structure": {"cell": {"a": 6.226, "c": 8.34}, "sites": [["Tl", "1a", 0, 0, 0], ["Tl", "1b", 0, 0, 0.5], ["Tl", "2d", "1/3", "2/3", 0.1805], ["W", "2d", "1/3", "2/3", 0.6826], ["O", "2d", "1/3", "2/3", 0.4683], ["O", "6i", 0.1786, 0.8214, 0.7566]], "relaxed_in": "r²SCAN", "starting_structure": "a calculated one from the Materials Project"}, "ground_state": {"method": "r²SCAN", "program": "dft", "energy_above_hull_meV_per_atom": 10, "magnetic_order": "none"}, "notes_on_the_results": {"notes": ["The bands are r²SCAN's, corrected by a fit to HSE06's own levels at 36 k-points. Near the edges the fit misses a point that is left out of it by about 3 meV, on average.", "The bands have a gap of 4.00 eV, against a gap of 3.38 eV in r²SCAN with spin–orbit coupling.", "Within 0.3 eV of their bottom, the conduction bands have minima at a point near k = (0.24, 0.24, 0.5) (6 valleys) and at H (2 valleys, 0.27 eV higher). Here k is in the reciprocal axes of the conventional cell. Valleys with a barrier of under 15 meV between them count as one. Where two bands cross, the interpolation can make the crossing look like a valley.", "The sums count the calculated bands' states within 1.2 eV of the band edges, with BoltzTraP2's limit on the Fermi function's argument (fd._FD_XMAX) set to 60. For the second set, our script finds the mean squared velocity at each energy in bins of 0.005 meV, on up to eight randomly shifted k-meshes.", "BoltzTraP2 interpolated the bands from 255 k-points that symmetry leaves distinct, and misses further points near the edges by about 1 meV. The crystal's lattice planes lie up to 8.3 Å apart, so each k-point near a band edge was put on a line of 16 across the zone, at right angles to those planes. As a check, the sums were repeated with lines of half as many, and with a Fourier series that is smoother from one line to the next, each time with other random shifts. That changes the given tables of Seebeck coefficients and conductivities by 1% or less, with a coefficient's size taken as at least 86 μV/K and at most 500.", "The remaining notes are on the crystal's structure and ground state.", "The crystal lies 10 meV per atom above another structure of this formula, one built by analogy with a form of Tl₂MoO₄, in space group C2."]}, "run_times": {"this_property": ["r²SCAN+SOC single point with band energies, 5 runs (14 atoms, 36 k-points): from 8 s (bands at 6 k-points) to 25 s (bands at 60 k-points) on 16 vCPUs (AMD EPYC), summing to 82 s.", "Gaussian-process model of a hybrid's correction to the bands, 3 runs: 1 s each on 4 vCPUs (AMD EPYC), summing to 3 s.", "HSE06+SOC single point with band energies, 2 runs (14 atoms, 18 k-points, light settings): 2.4 min (bands at 12 k-points) and 3.6 min (bands at 18 k-points) on 16 vCPUs (AMD EPYC).", "r²SCAN+SOC single point with band energies, 2 runs (14 atoms, 36 k-points): 24 s (bands at 77 k-points) and 24 s (bands at 76 k-points) on 16 vCPUs (Intel Xeon).", "BoltzTraP2, band interpolation and Boltzmann transport, 3 runs (14 atoms, 7 bands): from 7 s (131 irreducible k-points) to 14 s (255 irreducible k-points) on 4 vCPUs (AMD EPYC), summing to 32 s.", "BoltzTraP2, band interpolation and search for valleys (14 atoms, 7 bands, 108 irreducible k-points): 2 s on 4 vCPUs (AMD EPYC).", "Together these used 2.2 vCPU-hours."]}}